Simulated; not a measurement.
{"formula": "Sc3NiPd2Sn3", "space_group": "P-62m", "property": "relaxed structure and formation energy", "method": {"name": "r²SCAN", "program": "dft", "known_error": "On alloys and other crystals with few anions or none in our tests, it missed measured formation enthalpies by 0.05 eV per atom and volumes by 1.5% on average. Its competing phases and elements may have used any of our builds. Put on one zero, their energies agreed within 0.13 meV per atom in nine of ten, but about one magnetic run in fifty ended in another state."}, "notes": ["A learned potential took the relaxation's first steps, and DFT finished it. No distortion of lower symmetry was looked for, except any that an order of spins or orbitals brings, so the crystal may be unstable against one.", "The values with spin–orbit coupling rest on a further run, with no atom moved. All the others leave it out.", "The hull is built from a list of measured and predicted phases of these elements, in the same method. Most of those were relaxed by a learned potential and then loosely by DFT, which in a few left the potential's cell as it was.", "In our tests the cohesive energies of 22 transition metals missed by 0.4 eV per atom on average, and a compound carries its elements' errors in proportion.", "The states at the Fermi level are averaged over about 0.1 eV.", "Our list of phases has no other structure of this formula, so none was compared.", "r²SCAN puts grey tin, the reference for Sn, about 0.1 eV per atom too far below white tin, the metal (against the real difference in Mehl et al., arXiv:2010.07168). So a metal's formation energy can be about 0.1 eV too high for each Sn atom, as our fit to measured intermetallics also finds, with a wide scatter. That changes its energy above the hull only where elemental Sn is a competing phase."], "structure": {"cell": {"a": 7.412, "c": 3.536}, "sites": [["Sc", "3f", 0.3911, 0, 0], ["Ni", "1a", 0, 0, 0], ["Pd", "2d", "1/3", "2/3", 0.5], ["Sn", "3g", 0.7374, 0, 0.5]], "relaxed_in": "r²SCAN", "before_relaxation": {"source": "a calculated one from the Open Quantum Materials Database", "space_group": "P-62m", "cell": {"a": 7.466, "c": 3.548}, "sites": [["Sc", "3f", 0.3898, 0, 0], ["Ni", "1a", 0, 0, 0], ["Pd", "2d", "1/3", "2/3", 0.5], ["Sn", "3g", 0.7367, 0, 0.5]]}}, "values": {"formation_energy_eV_per_atom": -0.825, "energy_above_hull_meV_per_atom": 0, "cohesive_energy_eV_per_atom": 4.68, "band_gap_eV": 0.0, "states_at_fermi_level_per_eV_per_atom": 0.26, "unenhanced_sommerfeld_coefficient_mJ_per_K2_per_mol_of_atoms": 0.6, "density_g_per_cm3": 7.53, "volume_Å3_per_atom": 18.69, "magnetic_order": "none", "formation_energy_with_spin_orbit_eV_per_atom": -0.824, "band_gap_with_spin_orbit_eV": 0.0, "states_at_fermi_level_with_spin_orbit_per_eV_per_atom": 0.26, "dimensions_of_bonding": 3, "is_polar": false, "nearest_neighbours_Å": {"Ni–Sn": 2.63, "Pd–Sn": 2.77, "Sc–Pd": 2.89}, "neighbours": {"Sc": "4 Pd at 2.89 Å, 1 Ni at 2.90 Å, 6 Sn (4 at 3.11 and 2 at 3.12 Å) and 2 Sc at 3.54 Å", "Ni": "6 Sn at 2.63 Å and 3 Sc at 2.90 Å", "Pd": "3 Sn at 2.77 Å and 6 Sc at 2.89 Å", "Sn": "2 Ni at 2.63 Å, 2 Pd at 2.77 Å and 6 Sc (4 at 3.11 and 2 at 3.12 Å)"}, "shortest_distances_of_other_pairs_Å": {"Sn–Sn": 3.37, "Ni–Ni": 3.54, "Pd–Pd": 3.54}, "lowest_mixture_of_other_formulas": [{"formula": "ScPdSn", "space_group": "P-62c", "share_of_atoms": 0.667, "formation_energy_eV_per_atom": -0.879, "structure_is_from": "the Materials Project"}, {"formula": "ScNiSn", "space_group": "Pnma", "share_of_atoms": 0.333, "formation_energy_eV_per_atom": -0.647, "structure_is_from": "the Materials Project"}], "energy_above_that_mixture_meV_per_atom": -24}, "notes_on_the_results": {"notes": ["The formation energy is relative to hcp Sc (ferromagnetic in r²SCAN, unlike the real metal; the moments lower that metal by about 40 meV per Sc atom), ferromagnetic fcc Ni, fcc Pd (ferromagnetic in r²SCAN, unlike the real metal; the moments lower that metal by about 10 meV per Pd atom) and grey Sn.", "The relaxed crystal is itself among the listed phases, one from OQMD.", "No lower state came from starting with parallel or opposed spins."]}, "run_times": {"relaxation_and_ground_state": ["The learned potential PET-OMat, first guess at the structure, which DFT may not use (9 atoms): 12 s on 4 vCPUs (AMD EPYC).", "r²SCAN single point, 8 runs: from 12 s (9 atoms, 250 k-points, light settings) to 37 s (18 atoms, 5×5×5 k-mesh, spin-polarised, light settings) on 4 vCPUs (AMD EPYC), summing to 2.8 min.", "r²SCAN single point, 2 runs (18 atoms, 180 k-points, spin-polarised, light settings): 32 to 34 s each on 16 vCPUs (AMD EPYC).", "r²SCAN relaxation (9 atoms, 275 k-points, 5 steps): 21 s on 4 vCPUs (AMD EPYC).", "r²SCAN relaxation (9 atoms, 686 k-points, 4 steps): 15 s on 16 vCPUs (AMD EPYC).", "r²SCAN single point with band energies (9 atoms, 297 k-points, bands at 140 k-points): 13 s on 16 vCPUs (AMD EPYC).", "r²SCAN single point with density of states (9 atoms, 128 k-points, 1,024-point k-mesh for the density of states): 22 s on 4 vCPUs (AMD EPYC).", "r²SCAN+SOC single point with density of states (9 atoms, 128 k-points, 1,024-point k-mesh for the density of states): 42 s on 16 vCPUs (AMD EPYC).", "Together these used 51 vCPU-minutes."]}}